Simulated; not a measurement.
{"formula": "V4O3F9", "space_group": "P1", "property": "magnetic ordering temperature, exchange couplings and magnons", "method": {"name": "r²SCAN+U (U = 1 eV on V) fit to collinear orders' energies, with a classical Monte Carlo", "program": "The DFT code and UppASD 6.0.2", "known_error": "On oxides and fluorides with a U it was mostly too low, and came within a quarter of the measured ordering temperature for 7 of 9 in our first test but only 1 of 11 in a second, where it gave 0.1 to 2 times the measured one, and it was far too high for a ferromagnetic iodide."}, "notes": ["These values belong to the calculated collinear order, which may well not be the real one, and another order would have others.", "The couplings are from the energies of collinear orders, with the relaxed crystal held. 23 runs were made, in cells of up to 32 atoms. The k-meshes have 24 to 60 points.", "The Curie–Weiss temperature is much rougher than an ordering temperature, and can have the wrong sign where couplings compete.", "A coupling's neighbours are the number of such pairs that an atom of its first site has, on average.", "With a U the couplings and magnons may still be too strong. Classical spins order too low, which can hide that in the temperature.", "An element's sites are numbered as they come in the structure.", "The remaining notes are on the crystal's structure and ground state.", "In our tests on five chlorides and bromides, the gap in r²SCAN with a U was up to 1.5 eV too narrow. We have tested no fluoride, whose gap may be several eV too narrow.", "r²SCAN+U can choose the wrong magnetic order, or give one to a crystal that really has none."], "caution": "Some of these results are doubtful; see the notes after them.", "values": {"curie_temperature_K": null, "mean_field_temperature_K": null, "curie_weiss_temperature_K": 258, "model_keeps_the_order": true, "magnon_bandwidth_meV": null, "mean_spins_with_what_they_induce_μB": {"V1": 1.0, "V2": 1.0, "V3": 2.0, "V4": 1.0}, "chief_couplings": [{"pair": "V1–V2", "distance_Å": 3.46, "neighbours": 1, "J_meV": 29.5}, {"pair": "V2–V3", "distance_Å": 3.51, "neighbours": 1, "J_meV": 49.3}, {"pair": "V3–V4", "distance_Å": 3.52, "neighbours": 1, "J_meV": 48.5}, {"pair": "V1–V3", "distance_Å": 5.05, "neighbours": 1, "J_meV": 4.3}]}, "structure": {"cell": {"a": 5.168, "b": 5.282, "c": 8.854, "alpha": 74.16, "beta": 90.03, "gamma": 61.13}, "sites": [["V", "1a", 0, 0, 0], ["V", "1a", 0.2292, 0.4534, 0.748], ["V", "1a", 0.4824, 0.9823, 0.5044], ["V", "1a", 0.7366, 0.5056, 0.2629], ["O", "1a", 0.1441, 0.2164, 0.9248], ["O", "1a", 0.2711, 0.2501, 0.6298], ["O", "1a", 0.6928, 0.7151, 0.3772], ["F", "1a", 0.1657, 0.2303, 0.3263], ["F", "1a", 0.1883, 0.7216, 0.8801], ["F", "1a", 0.2972, 0.7485, 0.5872], ["F", "1a", 0.3136, 0.7106, 0.1774], ["F", "1a", 0.6481, 0.2365, 0.8367], ["F", "1a", 0.6731, 0.2127, 0.4256], ["F", "1a", 0.7763, 0.2222, 0.1374], ["F", "1a", 0.801, 0.7342, 0.6811], ["F", "1a", 0.8101, 0.7375, 0.079]], "relaxed_in": "r²SCAN+U (U = 1 eV on V)", "starting_structure": "a calculated one from the Materials Project"}, "ground_state": {"method": "r²SCAN+U", "program": "dft", "energy_above_hull_meV_per_atom": 1, "magnetic_order": "ferromagnetic", "kind_of_order_is_decided_in_this_method": false}, "notes_on_the_results": {"notes": ["They are fitted to E = −Σ J e·e over pairs of unit vectors, so a positive J favours parallel spins. There are 16 couplings, out to 5.1 Å, which take in those of longer bonds. Of the couplings, 12 are too small to tell from none, and taken as none. The fit misses the energies by 1.3 meV per spin, where those energies span 68 meV per spin. With only 7 of the couplings it misses by 1.4, so the others may be standing in for something else, and the results are rough.", "All of one atom's couplings add up to: V1 +33.8, V2 +78.8, V3 +102, V4 +48.5 meV.", "In the model this order is stable against every small turn, so no spiral, canting or other order lies lower.", "In a classical Monte Carlo (UppASD) it is disordered even at a twenty-fifth of the 286 K of mean field, so no ordering temperature or magnons are given. Its couplings of over a twentieth of the strongest join the spins only into small groups.", "With the same couplings, quantum spins that all had one S would have mean-field and Curie–Weiss temperatures (S + 1)/S times as large as these classical ones. But the model's moments differ in size, and if the real spins do too, no such factor holds.", "The remaining notes are on the crystal's structure and ground state.", "The magnetic order is undecided, since the lowest states are too close to rank with confidence."]}, "run_times": {"this_property": ["r²SCAN+U single point, 23 runs (spin-polarised): from 15 s (16 atoms, 60 k-points) to 30 s (32 atoms, 24 k-points) on 16 vCPUs (AMD EPYC), summing to 8.4 min.", "UppASD, classical Heisenberg Monte Carlo temperature scan with the model's ground state and spin waves (4 spins and 4 couplings per cell, supercells of some thousands of spins): 5 s on 16 vCPUs (Intel Xeon).", "Together these used 2.3 vCPU-hours."]}}